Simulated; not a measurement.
{"formula": "La3AgGeS7", "space_group": "P6_3", "property": "surface energy and band edges", "of": {"face": "(1 0 -1 1)", "terminations": ["S (out of LaS), with S at 0.82 Å, La at 1.28 Å and GeS at 1.85 Å beneath it as cut", "S, with S at 0.41 Å, Ag at 0.99 Å, La (out of LaS) at 1.40 Å and La2S3 at 2.08 Å beneath it as cut"]}, "method": {"name": "r²SCAN on a slab", "program": "dft"}, "notes": ["The cut isn't flat, but goes round some atoms.", "The cut breaks 14.9 La–S (2.93 to 3.15 Å) bonds per nm², besides 0.9 Ag–Ag (2.94 Å) and 0.9 Ag–La (3.33 Å) contacts, for the two new faces together.", "The slab's two sides differ, so its energy and stress are their means, and any pair of numbers is in the order of the terminations.", "The slab is bare and stoichiometric. A learned potential (PET-OMat) chose its cut.", "The remaining notes are on the crystal's structure and ground state.", "r²SCAN puts Cu's and Ag's filled d levels too high, so such a compound's gap is typically 0.6 to 1.1 eV too narrow, and can close."], "caution": "Some of these results are doubtful; see the notes after them.", "values": {"mean_surface_energy_J_per_m2": null, "ionisation_energy_eV": null, "electron_affinity_eV": null}, "structure": {"cell": {"a": 10.502, "c": 5.877}, "sites": [["Ag", "2a", 0, 0, 0], ["La", "6c", 0.1238, 0.359, 0.0424], ["Ge", "2b", "1/3", "2/3", 0.6284], ["S", "2b", "1/3", "2/3", 0.2566], ["S", "6c", 0.0908, 0.2646, 0.5275], ["S", "6c", 0.1114, 0.5892, 0.7787]], "relaxed_in": "r²SCAN", "starting_structure": "a calculated one from the Materials Project", "slab": {"atoms": 120, "thickness_A": 24.7, "surface_cell": {"a": 10.5, "b": 12.03, "gamma": 64.1}}}, "ground_state": {"method": "r²SCAN", "program": "dft", "energy_above_hull_meV_per_atom": 0, "magnetic_order": "none"}, "notes_on_the_results": {"notes": ["As cut, the slab has an electric field inside, from a polar cut or from charge that passes between its sides, and it wasn't relaxed. Another termination of this face needn't have one. Such a field tilts a slab's levels, and makes its energy depend on its thickness. So its figures are unreliable, and none is given as a value."], "on_the_method": {"known_error": "None applies, since it gives no value."}}, "run_times": {"this_property": ["The learned potential PET-OMat, first guess at the structure, which DFT may not use (24 atoms): 10 s on 4 vCPUs (AMD EPYC).", "The learned potential PET-OMat, screening and relaxations of candidate slabs, 5 runs (at most 128 atoms): from 64 s (1 face) to 5.6 min (13 faces) on 16 vCPUs, summing to 12 min.", "r²SCAN relaxation in a fixed cell, 8 runs (cell with vacuum): from 46 s (48 atoms, 3 k-points, 8 steps) to 82 s (72 atoms, 6 k-points, 5 steps) on 16 vCPUs (AMD EPYC), summing to 8.0 min.", "r²SCAN single point, 25 runs: from 21 s (48 atoms, 3 k-points, cell with vacuum) to 16 min (120 atoms, 25 k-points, cell with vacuum) on 16 vCPUs (AMD EPYC), summing to 55 min.", "r²SCAN single point, 5 runs (24 atoms): from 25 s (20 k-points) to 52 s (40 k-points) on 4 vCPUs (AMD EPYC), summing to 3.2 min.", "r²SCAN single point (120 atoms, 30 k-points, cell with vacuum): 7.7 min on 32 vCPUs (AMD EPYC).", "r²SCAN single point with band energies, 4 runs (72 atoms, 8 k-points, cell with vacuum): from 2.3 min to 2.8 min (both of those: bands at 13 k-points) on 16 vCPUs (AMD EPYC), summing to 10 min.", "r²SCAN single point with band energies, 2 runs (24 atoms, bands at 1 k-point): 22 s (16 k-points) and 36 s (36 k-points) on 4 vCPUs (AMD EPYC).", "HSE06 single point with band energies (24 atoms, 36 k-points, bands at 4 k-points): 54 s on 32 vCPUs (AMD EPYC).", "HSE06 single point, 4 runs (48 atoms, cell with vacuum): from 17 min (3 k-points) to 50 min (6 k-points) on 16 vCPUs (AMD EPYC), summing to 2.2 h.", "Together these used 63 vCPU-hours.", "These runs were for 10 cuts of its faces together."]}}